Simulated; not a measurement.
{"formula": "Tl3POS3", "space_group": "P6_3", "property": "refractive index and optical absorption", "method": {"name": "r²SCAN+rVV10 by independent particles, moved to HSE06's gap, without excitons, local fields, phonons or spin–orbit coupling", "program": "dft", "known_error": "In our tests on 54 crystals with direct gaps over 1.2 eV, it missed the refractive index measured below the gap by 3% on average, while Abbe numbers were about a quarter too high, and absorption near the edge was often only half the measured."}, "notes": ["If p, d or f levels of Tl form a band edge, spin–orbit coupling mixes them, which can brighten a weak or forbidden transition, though not one that parity forbids, and can shrink the spread between polarisations.", "The onsets share the error of HSE06's gap. In our tests on 150 semiconductors to which it gave 1 to 4 eV, HSE06 missed the measured gap by 0.3 eV on average, and was up to about 1 eV too narrow in ionic ones.", "Coordinates of k are in the reciprocal axes of the conventional cell.", "The remaining notes are on the crystal's structure and ground state.", "The gap in r²SCAN+rVV10 is typically 20 to 30% too narrow, by our tests.", "With spin–orbit coupling a gap in r²SCAN+rVV10 is usually too narrow, so it needn't be nearer the real one than the gap without."], "caution": "Some of these results are doubtful; see the notes after them.", "values": {"refractive_index_at_long_wavelengths": 2.4, "electronic_permittivity": 5.75, "refractive_index_at_589_nm": 2.56, "refractive_index_at_589_nm_by_polarisation": {"across c": 2.59, "along c": 2.51}, "birefringence_at_long_wavelengths": 0.068, "birefringence_at_589_nm": 0.084, "abbe_number": null, "onset_of_direct_absorption_at_1_per_μm_eV": 3.14, "onset_above_band_gap_eV": 0.62, "onset_of_direct_absorption_at_10_per_μm_eV": 3.56, "direct_absorption_at_589_nm_per_μm": 0, "efficiency_of_an_ideal_solar_cell_0.5_μm_thick_by_direct_absorption_percent": 3.2}, "structure": {"cell": {"a": 8.904, "c": 6.151}, "sites": [["Tl", "6c", 0.0808, 0.3461, 0], ["P", "2b", "1/3", "2/3", 0.3838], ["O", "2b", "1/3", "2/3", 0.134], ["S", "6c", 0.1109, 0.4553, 0.4956]], "relaxed_in": "r²SCAN+rVV10", "starting_structure": "a calculated one, made by putting other elements into a structure from the Materials Project or the Crystallography Open Database and relaxing it with the learned potential PET-OMat"}, "ground_state": {"method": "r²SCAN+rVV10", "program": "dft", "energy_above_hull_meV_per_atom": 38, "magnetic_order": "none"}, "notes_on_the_results": {"notes": ["Every transition is moved up by 0.52 eV, which makes the least direct gap 2.92 eV, as in HSE06. The band gap in HSE06 is 2.52 eV, and without phonons nothing is absorbed between the two.", "The transition across r²SCAN+rVV10's least direct gap, at a point near k = (0, 0, 0.36), is weak: its Kane energy 2|p|²/m is 0.47 eV, as a mean over polarisations (0.71 across c and 0.00 along c). The first transition at that point whose mean Kane energy is 1 eV or more lies 1.19 eV higher.", "Some polarisation reaches 1 per μm at 3.06 eV, and at 3.31 eV all of them do, a spread of 0.26 eV. By axis, it is first reached at 3.06 eV across c and 3.31 eV along c.", "Up to 10 eV, the mean ε₂, smoothed by 0.1 eV, has peaks of 8.6 at 4.5 eV and 8.2 at 6.2 eV.", "The mean index rises by 0.1468 from 656 to 486 nm, for an Abbe number of 10.7, which doesn't count, since with phonons the crystal would absorb some of that light across its indirect gap.", "Sunlight (AM1.5G) offers 6.0 mA/cm² above the band gap of 2.52 eV, of which a film 500 nm thick on a mirror, with no reflection at its front, absorbs 1.6 by direct transitions. With only the radiative loss of a perfect absorber with that gap, a film's efficiency would be 3.2%. With so indirect a gap a real film also absorbs with a phonon's help, as silicon does, and could be far more efficient.", "Spin–orbit coupling, which is left out, narrows the least direct gap by 0.17 eV, and may move the onsets by as much."]}, "run_times": {"this_property": ["HSE06 single point with band energies (16 atoms, 36 k-points, bands at 5 k-points): 1.9 min on 16 vCPUs (Intel Xeon).", "r²SCAN+rVV10 single point with independent-particle optics (16 atoms, 80 k-points, 144 bands, k·p interpolation between the k-points): 2.8 min on 4 vCPUs (Intel Xeon).", "r²SCAN+rVV10 single point with independent-particle optics (16 atoms, 80 k-points, 1 k-point for the optics, 29 empty bands): 1.9 min on 4 vCPUs (Intel Xeon).", "Together these used 48 vCPU-minutes."]}}